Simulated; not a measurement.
{"formula": "Cs3VO2S2", "space_group": "Imm2", "property": "refractive index and optical absorption", "method": {"name": "r²SCAN+rVV10 by independent particles, moved to HSE06's gap, without excitons, local fields, phonons or spin–orbit coupling", "program": "dft", "known_error": "In our tests on 54 crystals with direct gaps over 1.2 eV, it missed the refractive index measured below the gap by 3% on average, while Abbe numbers were about a quarter too high, and absorption near the edge was often only half the measured."}, "notes": ["The onsets share the error of HSE06's gap. In our tests on 25 oxides of early transition metals to which it gave 2 to 4 eV, HSE06 missed the measured gap, mostly an edge of absorption, by 0.4 eV on average, and was usually too wide.", "Coordinates of k are in the reciprocal axes of the conventional cell.", "The remaining notes are on the crystal's structure and ground state.", "In a chromate or an alkali metal's vanadate, the gap in r²SCAN+rVV10 can be too wide, as four were by 15 to 23% in our tests."], "caution": "The crystal's structure or ground state is in some doubt; see the notes after the results.", "values": {"refractive_index_at_long_wavelengths": 1.9, "electronic_permittivity": 3.6, "refractive_index_at_589_nm": 1.98, "refractive_index_at_589_nm_by_polarisation": {"along a": 1.89, "along b": 2.07, "along c": 1.96}, "birefringence_at_long_wavelengths": 0.116, "birefringence_at_589_nm": 0.183, "abbe_number": 14, "onset_of_direct_absorption_at_1_per_μm_eV": 3.52, "onset_above_band_gap_eV": 0.07, "onset_of_direct_absorption_at_10_per_μm_eV": 3.62, "direct_absorption_at_589_nm_per_μm": 0, "efficiency_of_an_ideal_solar_cell_0.5_μm_thick_by_direct_absorption_percent": 1.1}, "structure": {"cell": {"a": 6.683, "b": 10.398, "c": 7.057}, "sites": [["Cs", "2a", 0, 0, 0], ["Cs", "4d", 0, 0.2375, 0.552], ["V", "2b", 0, 0.5, 0.9256], ["O", "4c", 0.2963, 0, 0.2895], ["S", "4d", 0, 0.3251, 0.1023]], "relaxed_in": "r²SCAN+rVV10", "starting_structure": "a calculated one, made by putting other elements into a structure from the Materials Project or the Crystallography Open Database and relaxing it with the learned potential PET-OMat"}, "ground_state": {"method": "r²SCAN+rVV10", "program": "dft", "energy_above_hull_meV_per_atom": 76, "magnetic_order": "none"}, "notes_on_the_results": {"notes": ["Every transition is moved up by 0.80 eV, which makes the least direct gap 3.52 eV, as in HSE06. The band gap in HSE06 is 3.46 eV, and without phonons nothing is absorbed between the two.", "The transition across r²SCAN+rVV10's least direct gap, at the zone-boundary point k = (0, 1, 0), is weak: its Kane energy 2|p|²/m is 0.67 eV, as a mean over polarisations (0.00 along a, 2.0 along b and 0.00 along c). The first transition at that point whose mean Kane energy is 1 eV or more lies 2.12 eV higher. But absorption is strong just above that gap, so the transition across the least direct gap doesn't describe the edge.", "Some polarisation reaches 1 per μm at 3.52 eV, and at 3.92 eV all of them do, a spread of 0.40 eV. By axis, it is first reached at 3.92 eV along a, 3.52 eV along b and 3.87 eV along c.", "Up to 11 eV, the mean ε₂, smoothed by 0.1 eV, has 7 peaks, of which the lowest in energy and the most prominent are 3.0 at 3.8 eV, 2.1 at 4.4 eV, 4.8 at 6.4 eV and 3.3 at 8.6 eV.", "The remaining notes are on the crystal's structure and ground state.", "The crystal's relaxation moved far from the starting structure."]}, "run_times": {"this_property": ["HSE06 single point with band energies (8 atoms, 48 k-points, bands at 5 k-points): 17 s on 16 vCPUs (AMD EPYC).", "r²SCAN+rVV10 single point with independent-particle optics (8 atoms, 72 k-points, 36-point k-mesh for the optics, 81 bands, k·p interpolation between the k-points): 60 s on 4 vCPUs (Intel Xeon).", "r²SCAN+rVV10 single point with independent-particle optics (8 atoms, 72 k-points, 1 k-point for the optics, 24 empty bands): 49 s on 4 vCPUs (Intel Xeon).", "Together these used 12 vCPU-minutes."]}}